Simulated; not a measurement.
{"formula": "CoAl", "space_group": "Pm-3m", "property": "the elastic constants, and the bulk, shear and Young's moduli", "method": {"name": "small strains, starting from the crystal as relaxed in OFR2", "program": "VASP 6.6.1", "run_in": "OFR2", "as_run": ["VASP strained the relaxed crystal, in OFR2."], "in_general": "The cell is strained slightly along each independent direction, its atoms are relaxed, and the elastic constants are read from the stresses, in the ground state's own method and magnetic order. The moduli are Hill's means for a dense polycrystal at 0 K. They say how a perfect crystal gives at first, and nothing of when it yields or breaks. Our DFT code, VASP or ABINIT gives the forces and stresses, and our own scripts fit the constants to them. Outside our DFT code they also relax the atoms, and they correct VASP's stress for its cutoff."}, "notes": ["VASP strained the relaxed crystal, in OFR2."], "values": {"bulk_modulus_in_GPa": 198, "shear_modulus_in_GPa": 134, "Young's_modulus_in_GPa": 329}, "structure": {"cell": {"a": 2.819}, "sites": [["Co", "1a", 0, 0, 0], ["Al", "1b", 0.5, 0.5, 0.5]], "relaxed_in": "OFR2", "starting_structure": "a calculated one from the Open Quantum Materials Database"}, "notes_on_the_results": {"notes": ["Elastic constants in GPa (atoms relaxed under strains of about 2%): C₁₁ = 337, C₁₂ = 129, C₄₄ = 159.", "A polycrystal, by Hill's mean: bulk modulus 198 GPa, shear modulus 134 GPa, Young's modulus 329 GPa, Poisson's ratio 0.22."]}, "run_times": {"this_calculation": ["The learned potential PET-OMat, finite-difference Hessian to precondition DFT's relaxation, 2 runs (2 atoms): 1 s each on 4 vCPUs (Intel Xeon).", "VASP, OFR2 relaxation in a fixed cell for the elastic constants, 2 runs (2 atoms, 29×29×29 k-mesh, 1 step): 2.5 to 2.6 min each on 32 vCPUs.", "Together these used 2.7 vCPU-hours."]}}